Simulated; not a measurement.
{"formula": "SrZnSbF", "space_group": "P4/nmm", "property": "surface energy and band edges", "of": {"face": "(1 0 2)", "termination": "ZnF, with Sb at 0.46 Å beneath it as cut"}, "method": {"name": "r²SCAN on a slab, with HSE06 for the band edges that are marked so", "program": "dft", "known_error": "In our tests on ten faces, ionisation energies were on average 0.4 eV off in HSE06 and 0.8 in r²SCAN, and up to 1.1 and 1.7 too low (MgO), and seven faces' affinities 0.3 and 0.4 eV off on average, and up to 0.9 and 1.2; the surface energy is untested."}, "notes": ["The band edges are the crystal's own, and leave out the face's states in the gap.", "The cut breaks 7.3 Sr–Sb (3.50 Å), 3.6 Sr–F (2.51 Å), 3.6 Zn–Sb (2.73 Å) and 3.6 Zn–Zn (3.04 Å) bonds per nm², for the two new faces together.", "The Zn–Zn pairs were taken for bonds by their distances alone. Here those atoms are at most weakly bonded to each other, so those pairs are better read as contacts.", "The slab is bare and stoichiometric. A learned potential (PET-OMat) chose its cut and starting positions, from which r²SCAN relaxed it, with its middle held. A reconstruction may have been missed.", "The remaining notes are on the crystal's structure and ground state.", "With spin–orbit coupling a gap in r²SCAN is usually too narrow, so it needn't be nearer the real one than the gap without."], "caution": "Some of these results are doubtful; see the notes after them.", "values": {"surface_energy_J_per_m2": 0.43, "ionisation_energy_eV": 3.59, "electron_affinity_eV": 3.42, "ionisation_energy_hse06_eV": 3.74, "electron_affinity_hse06_eV": 3.18, "filled_surface_states_above_valence_top_eV": 0.24, "tensile_surface_stress_averaged_over_directions_N_per_m": 0.8, "outer_atoms_move_out_from_slab_middle_A": {"Zn": -0.35, "F": -0.15}}, "structure": {"origin_choice": 2, "cell": {"a": 4.296, "c": 9.467}, "sites": [["Sr", "2c", 0.25, 0.25, 0.3619], ["Zn", "2a", 0.75, 0.25, 0], ["Sb", "2c", 0.25, 0.25, 0.8227], ["F", "2b", 0.75, 0.25, 0.5]], "relaxed_in": "r²SCAN", "starting_structure": "a calculated one from the Materials Project", "slab": {"atoms": 48, "thickness_A": 19.1, "surface_cell": {"a": 4.3, "b": 12.78, "gamma": 90.0}}}, "ground_state": {"method": "r²SCAN", "program": "dft", "energy_above_hull_meV_per_atom": 0, "magnetic_order": "none"}, "notes_on_the_results": {"notes": ["The values leave out spin–orbit coupling, which takes the crystal's gap from 0.17 to 0.00 eV, and can move both band edges. If it inverts the bands, the real face may have states that cross the gap.", "The remaining notes are on the crystal's structure and ground state.", "In r²SCAN, a gap as narrow as this crystal's is often half the real one, or less."]}, "run_times": {"this_property": ["The learned potential PET-OMat, first guess at the structure, which DFT may not use (8 atoms): 10 s on 4 vCPUs (AMD EPYC).", "The learned potential PET-OMat, screening and relaxations of candidate slabs, 3 runs (at most 128 atoms): from 25 s (1 face) to 3.4 min (12 faces) on 16 vCPUs (Intel Xeon), summing to 4.3 min.", "r²SCAN relaxation in a fixed cell, 8 runs (cell with vacuum): from 21 s (24 atoms, 18 k-points, 7 steps) to 58 s (40 atoms, 18 k-points, 6 steps) on 16 vCPUs (AMD EPYC), summing to 4.8 min.", "r²SCAN single point, 8 runs (21 k-points, cell with vacuum): from 13 s (24 atoms) to 37 s (48 atoms) on 16 vCPUs (AMD EPYC), summing to 3.0 min.", "r²SCAN single point, 7 runs: from 12 s (8 atoms, 168 k-points) to 57 s (32 atoms, 8 k-points, cell with vacuum) on 4 vCPUs (AMD EPYC), summing to 3.5 min.", "r²SCAN single point with band energies, 4 runs (21 k-points, bands at 21 k-points, cell with vacuum): from 52 s (40 atoms) to 1.9 min (48 atoms) on 16 vCPUs (AMD EPYC), summing to 4.8 min.", "r²SCAN single point with band energies (8 atoms, 147 k-points, bands at 1 k-point): 10 s on 4 vCPUs (AMD EPYC).", "HSE06 single point (8 atoms, 147 k-points): 18 s on 16 vCPUs (AMD EPYC).", "HSE06 single point with band energies, 5 runs (8 atoms, 147 k-points): from 26 s (bands at 5 k-points) to 37 s (bands at 9 k-points) on 16 vCPUs (AMD EPYC), summing to 2.7 min.", "HSE06 single point, 4 runs (8 k-points, cell with vacuum): from 7.7 min (24 atoms) to 32 min (32 atoms) on 16 vCPUs (AMD EPYC), summing to 66 min.", "Together these used 23 vCPU-hours.", "These runs were for 4 cuts of its faces together."]}}